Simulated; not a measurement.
{"material": "amorphous SiO₂/largely crystalline HfO₂ with an oxide layer of 75% Zr and 25% Sn", "family": "dipole layers between amorphous silica and largely crystalline hafnia", "design": {"dopant": "Zr", "codopant": "Sn", "share": 25}, "added_cations_1e14_per_cm2": {"Sn": 1.81, "Zr": 5.44}, "method": "Learned potentials made this structure. NEP89 quenched the two films, and PET-MAD relaxed them, and then, with every mass set to 25 u, melted the middle of the stack at 5000 K, held it at 3200 K for 4.5 ps, cooled it to 1400 K in 9 ps and then to 100 K, and relaxed it. r²SCAN at 500 eV (PAW, Γ point, dipole correction) then relaxed it for up to 12 steps, towards 0.12 eV/Å. Atoms tagged 0 stayed where the potentials put them, and those tagged 2 moved as one body. The undoped stacks' and crystalline oxides' values were calculated beforehand in the DFT code, with the same PAW files. A threshold shift is the vacuum step of a blank, which is the same stack with a layer of HfO₂, less this stack's.", "check_against_measurements": "This method missed its check: for six elements, differences between mean shifts were 0.32 V off, where 0.25 was allowed and predicting no change gives 0.44. That supports a large change's direction, and not its size. The other quantities are unchecked. No measured shift was compared for Sn. No measured shift was compared for Zr.", "limits": "There is no silicon channel, gate metal or fixed charge, and the layer was put at the interface by hand. The potentials have no explicit long-range electrostatics. PET-MAD's energies favour large dipoles more than r²SCAN's do, so it probably exaggerates differences between layers. The slab's free faces can set its gap. The melt's height is fixed by an assumed volume for each oxide, which the added thickness mostly repeats.", "note": "This is one small glass. Its step scatters from glass to glass by 0.6 to 1.2 V, depending on the layer, so only the mean of many is a prediction. A state's shares are as the DFT code divides it among the atoms, and another division would give other shares.", "zero_of_the_shifts": "The blank only adds HfO₂ to HfO₂, which should shift nothing, yet its vacuum step lies 0.26 ± 0.05 V from that of the stack with no layer, for an unknown cause. So the zero of these shifts is unsure by about that much, and those from the blank were mostly more negative than the measured ones. This layer's mean shift is negative from the blank and positive from the stack with no layer, so the calculation doesn't show which way it moves a threshold.", "threshold_shift_of_all_cells_V": {"mean": -0.15, "standard_error": 0.069, "cells": 124, "mean_from_the_stack_with_no_layer": 0.107}, "r2SCAN": {"vacuum_step_hafnia_less_silica_eV": -0.756, "slab_gap_eV": 2.428, "highest_filled_state_shares": {"Si": 0.0, "O": 0.94, "Hf": 0.06, "Sn": 0.0, "Zr": 0.0}, "lowest_empty_state_shares": {"Si": 0.05, "O": 0.58, "Hf": 0.0, "Sn": 0.35, "Zr": 0.01}, "threshold_shift_V": -1.161, "largest_force_left_eV_per_angstrom": 0.091, "dopants": {"Sn": {"effective_coordination_number": 4.03, "oxygen_bond_angstrom": 1.979, "share_of_its_oxygens_on_Si": 0.67, "share_of_its_oxygens_on_Hf": 0.22}, "Zr": {"effective_coordination_number": 4.95, "oxygen_bond_angstrom": 2.054, "share_of_its_oxygens_on_Si": 0.38, "share_of_its_oxygens_on_Hf": 0.46}}, "Si_O_Si_bridges": 41, "oxygens_on_one_Si": 14, "O_O_bonds": 0}, "structure_from_the_learned_potentials": {"cell_angstrom": [10.5, 10.5, 29.0], "elements": "Si Si O O Si O Si O O O O O Si O O O Si O O O O Si O O Si O O O O O Si O O O O O O Si O O Si O O O Si O O O O O O Si O Si O O O Si O Si Si O Si Si Si Si Si O Si O Si O O O O Hf O Hf O O Hf O O Hf Hf Hf O Hf Hf O Hf O O O O O O O O Hf Hf O O O Hf Hf O Hf O O O O O Hf O O Hf Hf O O O Hf O O O O O Hf O O O Hf Hf O O O O Hf Hf Hf O O O O Sn O O Zr O Zr Zr O O Sn O Zr O Zr O O O O O O O Zr O O", "tags": "111011001010100101001111001110011000111011100111001000000111101000000110222122221111121121111222212122212212221121122211112111211122212211212121111111111111111111111111", "positions_angstrom": [[9.959, 8.81, 11.034], [8.193, 3.754, 12.313], [9.452, 7.776, 9.865], [8.092, 8.083, 7.649], [0.216, 2.832, 8.989], [8.964, 10.143, 11.086], [3.524, 4.917, 7.674], [3.116, 3.634, 6.73], [2.934, 0.681, 10.516], [4.098, 6.416, 5.183], [5.93, 6.293, 10.097], [0.769, 2.7, 5.753], [2.114, 10.223, 11.557], [2.774, 8.664, 6.152], [2.64, 6.227, 7.315], [7.74, 1.498, 9.493], [5.498, 5.743, 5.815], [0.494, 4.186, 9.894], [1.29, 6.825, 5.227], [4.812, 10.078, 5.747], [5.055, 9.654, 10.351], [4.828, 5.057, 10.243], [10.055, 7.92, 12.371], [1.714, 5.901, 12.776], [6.309, 0.128, 5.941], [5.06, 5.32, 7.321], [5.244, 0.276, 12.703], [3.22, 9.16, 12.162], [3.555, 4.751, 9.281], [6.863, 2.955, 7.384], [2.055, 2.389, 6.71], [5.103, 1.606, 9.156], [4.373, 2.213, 14.581], [10.346, 6.828, 7.568], [1.585, 2.335, 8.268], [8.13, 5.674, 8.662], [1.399, 0.545, 12.792], [0.955, 0.344, 14.365], [0.396, 9.358, 14.582], [6.619, 6.899, 5.759], [8.776, 1.201, 10.674], [10.206, 1.752, 10.09], [4.191, 5.2, 11.702], [3.594, 10.123, 8.182], [2.75, 7.057, 5.922], [8.202, 4.79, 11.05], [6.056, 3.975, 9.894], [5.779, 8.168, 12.578], [6.418, 1.572, 5.182], [9.166, 7.465, 5.327], [8.298, 2.174, 11.904], [3.431, 10.082, 6.575], [10.021, 4.987, 5.816], [7.791, 7.989, 6.041], [2.642, 0.963, 6.211], [6.151, 4.342, 5.207], [6.517, 0.387, 7.526], [4.861, 9.393, 11.956], [0.954, 9.415, 10.745], [4.202, 0.294, 9.532], [3.119, 4.949, 12.88], [9.66, 3.036, 7.737], [7.169, 5.215, 9.877], [9.029, 7.041, 8.488], [10.364, 6.546, 5.957], [6.956, 3.012, 5.751], [6.589, 1.735, 8.411], [8.534, 3.008, 5.354], [9.867, 3.431, 6.162], [9.649, 4.106, 13.001], [6.221, 8.249, 14.183], [7.341, 9.453, 5.488], [5.986, 7.416, 23.812], [8.378, 9.165, 21.805], [3.178, 0.415, 23.76], [5.549, 3.91, 18.453], [5.657, 2.166, 22.001], [9.795, 0.412, 22.29], [5.985, 0.416, 23.813], [3.129, 9.167, 21.803], [0.334, 7.466, 18.465], [9.331, 1.704, 17.825], [1.744, 3.9, 19.72], [2.764, 2.229, 19.695], [3.252, 5.686, 16.369], [7.13, 9.165, 23.39], [4.769, 8.934, 14.732], [8.218, 2.234, 19.641], [4.544, 7.416, 22.286], [1.706, 1.647, 17.838], [2.829, 9.159, 19.763], [4.29, 3.84, 20.165], [5.23, 4.332, 16.399], [5.657, 5.665, 22.0], [3.128, 2.167, 21.803], [0.736, 0.412, 23.816], [3.128, 5.669, 21.804], [4.286, 0.435, 20.099], [8.426, 3.917, 23.764], [8.264, 5.649, 19.662], [1.882, 5.663, 23.391], [5.986, 3.917, 23.814], [0.406, 9.164, 22.003], [4.686, 0.362, 16.478], [7.131, 5.665, 23.391], [1.881, 2.163, 23.391], [3.984, 5.106, 14.233], [7.13, 2.165, 23.391], [0.736, 3.914, 23.818], [3.177, 3.915, 23.759], [7.056, 7.382, 19.932], [4.19, 5.522, 18.312], [8.378, 2.167, 21.806], [5.508, 7.428, 18.521], [1.692, 7.437, 19.994], [3.178, 7.416, 23.762], [9.794, 7.413, 22.291], [4.545, 3.917, 22.286], [9.557, 9.15, 18.23], [9.431, 3.905, 20.121], [6.817, 5.796, 17.961], [2.732, 5.588, 19.713], [0.406, 5.664, 22.004], [7.003, 3.977, 19.824], [2.292, 0.364, 15.336], [9.586, 7.372, 20.155], [0.405, 2.164, 22.006], [5.545, 0.435, 18.484], [4.269, 7.447, 20.136], [10.358, 1.441, 14.897], [0.738, 7.413, 23.815], [1.883, 9.162, 23.39], [9.794, 3.913, 22.292], [9.567, 0.501, 20.135], [8.427, 7.416, 23.765], [8.427, 0.414, 23.763], [6.633, 9.155, 18.158], [8.102, 9.152, 19.68], [4.545, 0.417, 22.288], [0.312, 0.321, 18.509], [5.656, 9.166, 22.0], [1.699, 0.369, 20.01], [8.378, 5.668, 21.806], [1.582, 9.152, 17.936], [5.633, 3.711, 14.61], [7.064, 0.444, 19.889], [7.149, 9.551, 14.492], [3.42, 8.954, 16.251], [7.032, 1.981, 15.057], [0.567, 7.481, 14.075], [8.162, 6.032, 16.207], [6.713, 2.172, 18.063], [1.805, 6.157, 17.804], [0.699, 4.302, 11.839], [2.292, 7.353, 15.359], [3.092, 2.062, 16.333], [4.159, 2.297, 18.146], [5.674, 0.457, 14.625], [2.362, 3.523, 12.546], [8.478, 4.131, 15.904], [9.765, 6.729, 15.257], [2.44, 3.869, 16.121], [4.134, 9.186, 18.234], [6.803, 6.921, 14.903], [9.342, 6.145, 17.927], [8.82, 2.224, 15.94], [4.542, 7.315, 16.664], [6.905, 4.139, 13.197]]}, "structure_after_r2SCAN": {"cell_angstrom": [10.5, 10.5, 29.0], "elements": "Si Si O O Si O Si O O O O O Si O O O Si O O O O Si O O Si O O O O O Si O O O O O O Si O O Si O O O Si O O O O O O Si O Si O O O Si O Si Si O Si Si Si Si Si O Si O Si O O O O Hf O Hf O O Hf O O Hf Hf Hf O Hf Hf O Hf O O O O O O O O Hf Hf O O O Hf Hf O Hf O O O O O Hf O O Hf Hf O O O Hf O O O O O Hf O O O Hf Hf O O O O Hf Hf Hf O O O O Sn O O Zr O Zr Zr O O Sn O Zr O Zr O O O O O O O Zr O O", "tags": "111011001010100101001111001110011000111011100111001000000111101000000110222122221111121121111222212122212212221121122211112111211122212211212121111111111111111111111111", "positions_angstrom": [[10.017, 8.786, 10.992], [8.245, 3.684, 12.264], [9.456, 7.747, 9.864], [8.092, 8.083, 7.649], [0.216, 2.824, 8.982], [9.012, 10.104, 11.051], [3.524, 4.917, 7.674], [3.116, 3.634, 6.73], [2.978, 0.647, 10.51], [4.098, 6.416, 5.183], [5.936, 6.185, 10.139], [0.769, 2.7, 5.753], [2.152, 10.137, 11.486], [2.774, 8.664, 6.152], [2.64, 6.227, 7.315], [7.755, 1.462, 9.47], [5.498, 5.743, 5.815], [0.513, 4.172, 9.885], [1.29, 6.825, 5.227], [4.812, 10.078, 5.747], [5.098, 9.605, 10.265], [4.877, 4.909, 10.22], [10.173, 7.911, 12.328], [1.802, 5.809, 12.689], [6.309, 0.128, 5.941], [5.06, 5.32, 7.321], [5.256, 0.205, 12.596], [3.256, 9.052, 12.055], [3.578, 4.703, 9.27], [6.863, 2.955, 7.384], [2.055, 2.389, 6.71], [5.105, 1.601, 9.147], [4.467, 2.17, 14.445], [10.346, 6.828, 7.568], [1.585, 2.335, 8.268], [8.13, 5.674, 8.662], [1.412, 0.411, 12.726], [1.024, 0.257, 14.314], [0.469, 9.282, 14.61], [6.619, 6.899, 5.759], [8.799, 1.154, 10.643], [10.22, 1.735, 10.074], [4.269, 4.89, 11.689], [3.594, 10.123, 8.182], [2.75, 7.057, 5.922], [8.273, 4.701, 10.99], [6.129, 3.88, 9.818], [5.834, 8.099, 12.461], [6.418, 1.572, 5.182], [9.166, 7.465, 5.327], [8.312, 2.099, 11.888], [3.431, 10.082, 6.575], [10.021, 4.987, 5.816], [7.791, 7.989, 6.041], [2.642, 0.963, 6.211], [6.151, 4.342, 5.207], [6.517, 0.387, 7.526], [4.897, 9.312, 11.862], [0.999, 9.375, 10.624], [4.231, 0.274, 9.517], [3.165, 4.8, 12.857], [9.66, 3.036, 7.737], [7.201, 5.156, 9.867], [9.029, 7.041, 8.488], [10.364, 6.546, 5.957], [6.956, 3.012, 5.751], [6.589, 1.735, 8.411], [8.534, 3.008, 5.354], [9.867, 3.431, 6.162], [9.693, 4.013, 12.971], [6.312, 8.195, 14.056], [7.341, 9.453, 5.488], [6.112, 7.362, 23.669], [8.504, 9.111, 21.661], [3.304, 0.361, 23.616], [5.671, 3.858, 18.326], [5.782, 2.112, 21.858], [9.921, 0.358, 22.147], [6.111, 0.362, 23.669], [3.254, 9.113, 21.659], [0.453, 7.406, 18.325], [9.473, 1.652, 17.709], [1.876, 3.824, 19.593], [2.9, 2.157, 19.565], [3.36, 5.625, 16.263], [7.255, 9.111, 23.246], [4.873, 8.875, 14.621], [8.353, 2.187, 19.503], [4.67, 7.362, 22.142], [1.846, 1.572, 17.712], [2.95, 9.093, 19.632], [4.414, 3.78, 20.024], [5.35, 4.302, 16.281], [5.782, 5.611, 21.857], [3.254, 2.113, 21.66], [0.862, 0.358, 23.672], [3.254, 5.615, 21.66], [4.413, 0.393, 19.955], [8.552, 3.863, 23.621], [8.38, 5.595, 19.528], [2.007, 5.609, 23.247], [6.111, 3.863, 23.67], [0.532, 9.11, 21.859], [4.787, 0.31, 16.341], [7.256, 5.611, 23.247], [2.007, 2.109, 23.247], [4.053, 5.052, 14.174], [7.256, 2.111, 23.247], [0.862, 3.86, 23.675], [3.302, 3.861, 23.615], [7.172, 7.336, 19.794], [4.306, 5.461, 18.188], [8.503, 2.113, 21.662], [5.631, 7.379, 18.393], [1.807, 7.382, 19.859], [3.303, 7.362, 23.618], [9.919, 7.359, 22.147], [4.67, 3.863, 22.143], [9.684, 9.097, 18.084], [9.552, 3.856, 19.967], [6.928, 5.737, 17.833], [2.843, 5.518, 19.588], [0.531, 5.61, 21.86], [7.12, 3.922, 19.689], [2.402, 0.306, 15.214], [9.708, 7.322, 20.009], [0.531, 2.11, 21.862], [5.677, 0.387, 18.346], [4.388, 7.396, 19.994], [10.448, 1.379, 14.83], [0.863, 7.359, 23.672], [2.008, 9.108, 23.246], [9.919, 3.859, 22.148], [9.689, 0.436, 19.99], [8.552, 7.362, 23.622], [8.553, 0.36, 23.62], [6.768, 9.104, 18.011], [8.228, 9.103, 19.54], [4.671, 0.363, 22.144], [0.438, 0.259, 18.373], [5.782, 9.112, 21.856], [1.816, 0.298, 19.876], [8.503, 5.614, 21.662], [1.72, 9.082, 17.787], [5.728, 3.65, 14.516], [7.184, 0.398, 19.739], [7.242, 9.505, 14.322], [3.524, 8.898, 16.156], [7.117, 1.926, 14.92], [0.694, 7.428, 14.014], [8.262, 5.975, 16.089], [6.866, 2.124, 17.895], [1.907, 6.076, 17.69], [0.742, 4.222, 11.825], [2.406, 7.288, 15.254], [3.194, 2.003, 16.216], [4.299, 2.242, 18.003], [5.756, 0.401, 14.491], [2.342, 3.391, 12.605], [8.555, 4.068, 15.798], [9.894, 6.626, 15.154], [2.545, 3.805, 16.016], [4.274, 9.142, 18.109], [6.907, 6.874, 14.777], [9.446, 6.106, 17.793], [8.886, 2.16, 15.854], [4.639, 7.263, 16.547], [6.96, 4.127, 13.111]]}, "run_times": ["melt and quench of 2 cells with the learned potential PET-MAD, 64 runs (168 atoms): 4,384 to 7,392 s each on 4 vCPUs (AMD EPYC).", "r²SCAN relaxation, 128 runs (168 atoms): 112 to 1,447 s each on 16 vCPUs (AMD EPYC, Intel Xeon).", "HSE06 single point, 4 runs (168 atoms): 461 to 690 s each on 16 vCPUs (AMD EPYC, Intel Xeon)."]}